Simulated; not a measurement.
{"formula": "C8H10N16O5", "space_group": "C2/c", "property": "spin–orbit splittings at the band edges", "method": {"name": "r²SCAN with spin–orbit coupling", "program": "dft", "known_error": "In our tests on 11 semiconductors with no atom heavier than tellurium, r²SCAN's split-off energies were typically 5% under the measured ones (in Carrier and Wei, arXiv:cond-mat/0403409), while its gaps are usually too narrow, and its spin splittings have had only one test against measurement (Sakano et al., arXiv:1205.3005)."}, "notes": ["The bands, and so the gap, were made self-consistent with spin–orbit coupling, with no atom moved.", "The crystal has an inversion, which with time reversal keeps every level twofold, so no band's spins are split.", "Coordinates of k are in the reciprocal axes of the conventional cell.", "The remaining notes are on the crystal's structure and ground state.", "In a crystal of molecules, the gap in r²SCAN+rVV10 was typically 35 to 45% narrower than by G₀W₀ in our tests."], "structure": {"cell": {"a": 11.917, "b": 4.668, "c": 25.43, "beta": 94.68}, "sites": [["C", "8f", 0.1244, 0.2395, 0.3971], ["C", "8f", 0.1631, 0.2078, 0.3463], ["C", "8f", 0.1655, 0.0519, 0.4401], ["C", "8f", 0.2435, 0.0173, 0.8426], ["H", "8f", 0.0414, 0.0712, 0.7278], ["H", "8f", 0.0754, 0.2172, 0.4979], ["H", "8f", 0.0784, 0.5192, 0.3024], ["H", "8f", 0.1673, 0.0711, 0.0159], ["H", "8f", 0.1764, 0.3273, 0.27], ["O", "4e", 0, 0.8042, 0.25], ["O", "8f", 0.0066, 0.4829, 0.4486], ["O", "8f", 0.0188, 0.3736, 0.8685], ["N", "8f", 0.0463, 0.4597, 0.4054], ["N", "8f", 0.1316, 0.0678, 0.4885], ["N", "8f", 0.1348, 0.3558, 0.3032], ["N", "8f", 0.1389, 0.1674, 0.1775], ["N", "8f", 0.1506, 0.1273, 0.1272], ["N", "8f", 0.2026, 0.3826, 0.1974], ["N", "8f", 0.2246, 0.3262, 0.1144], ["N", "8f", 0.2419, 0.1547, 0.9341]], "relaxed_in": "r²SCAN+rVV10", "starting_structure": "a measured one from the Crystallography Open Database"}, "values": {"r²SCAN_gap_without_the_coupling_eV": 2.3, "r²SCAN_gap_with_the_coupling_eV": 2.3, "valence_top_at": "near k = (0.08, 0.08, 0)", "conduction_bottom_at": "zone-boundary point k = (0.5, 0.5, −0.5)", "valence_spin_splitting_meV": 0, "valence_spin_splitting_coefficient_α_eV_Å": 0, "conduction_spin_splitting_meV": 0, "conduction_spin_splitting_coefficient_α_eV_Å": 0}, "ground_state": {"method": "r²SCAN+rVV10", "program": "dft", "energy_above_hull_meV_per_atom": 391, "magnetic_order": "none"}, "notes_on_the_results": {"notes": ["Without the coupling, neither edge is a threefold level that lies clear of the other bands, so no split-off energy is given."]}, "run_times": {"this_property": ["r²SCAN single point, 2 runs (78 atoms): 23 s (25 k-points) and 33 s (80 k-points) on 16 vCPUs (Intel Xeon).", "r²SCAN single point with band energies, 2 runs (78 atoms, 25 k-points): 23 s (bands at 30 k-points) and 32 s (bands at 42 k-points) on 16 vCPUs (Intel Xeon).", "r²SCAN+SOC single point with band energies (78 atoms, 25 k-points, with a search for the band edges over many further k-points): 50 s on 16 vCPUs (Intel Xeon).", "Together these used 43 vCPU-minutes."]}}